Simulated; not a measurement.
{"formula": "NaTaOCl4", "space_group": "C2", "property": "orbital make-up of the electronic states", "method": {"name": "r²SCAN+rVV10, with Löwdin's projections of the states", "program": "our DFT code", "known_error": "In our tests on 61 crystals, our DFT code and VASP agreed within 0.05 eV on a centre and 1 point on a share nine times in ten, but another choice of orbitals often changes a share by 10 to 60% of itself, and typically moves a centre by 0.1 eV, or by 0.3 for an early metal's d and 0.7 for a metal's p."}, "notes": ["Our DFT code projects the states on free atoms' orbitals, made orthogonal by Löwdin's method, and our own script averages over energy, so counts and shares are approximate.", "A shell's centre is the mean energy of the middle 80% of its filled states, over all its element's atoms, and its marks are the means around their 10% and 90% points. Its count includes its share of the bonds, so a formally empty shell has one too.", "What a shell has below the lowest energy that is counted, as in the 2s bands of N, O and F, is left out, so its count can be short.", "Energies are from the valence-band top, and states are counted down to −12 eV. A shell may have gaps between its marks, so its centre is a mean and needn't be a level. Weight in a distant band can pull a mark far out, and the centre too.", "The shares of the highest filled and the lowest empty state are means over any states that are degenerate with them. Those within 0.3 eV can differ, since a flatter band nearby can outweigh that state.", "The rest of the states lies in shells that aren't named, such as most elements' outer s, or in no orbital, as between the atoms. Most metals' empty p shells aren't projected on, so their neighbours' counts and shares take in part of that weight.", "These states are calculated without spin–orbit coupling, which would split Ta 5d.", "The remaining notes are on the crystal's structure and ground state.", "The gap of a halide in r²SCAN+rVV10 is typically 25 to 35% too narrow, by our tests."], "values": {"filled_shells": {"Ta 5d": {"electrons_per_atom": 2.6, "centre_eV": -3.05, "lower_mark_eV": -4.4, "upper_mark_eV": -1.5}, "O 2p": {"electrons_per_atom": 4.8, "centre_eV": -2.51, "lower_mark_eV": -4.9, "upper_mark_eV": -0.4}, "Cl 3p": {"electrons_per_atom": 5.4, "centre_eV": -1.41, "lower_mark_eV": -3.2, "upper_mark_eV": -0.3}}, "shares_within_0.3_eV_of_the_valence_band_top_percent": {"Cl 3p": 91, "O 2p": 9, "the rest": 1}, "shares_within_0.3_eV_of_the_conduction_band_bottom_percent": {"Ta 5d": 73, "Cl 3p": 20, "the rest": 7}, "shares_of_the_highest_filled_state_percent": {"Cl 3p": 99}, "shares_of_the_lowest_empty_state_percent": {"Ta 5d": 73, "Cl 3p": 15, "the rest": 13}}, "structure": {"cell": {"a": 12.415, "b": 3.842, "c": 6.824, "beta": 106.88}, "sites": [["Na", "2a", 0, 0, 0], ["Ta", "2b", 0, 0.4824, 0.5], ["O", "2b", 0, 0.9986, 0.5], ["Cl", "4c", 0.136, 0.5039, 0.3144], ["Cl", "4c", 0.1427, 0.5049, 0.82]], "relaxed_in": "r²SCAN+rVV10", "starting_structure": "a calculated one, made by putting other elements into a structure from the Materials Project or the Crystallography Open Database and relaxing it with the learned potential PET-OMat"}, "ground_state": {"method": "r²SCAN+rVV10", "program": "our DFT code", "energy_above_hull_meV_per_atom": 14, "magnetic_order": "none"}, "run_times": {"this_property": ["Our DFT code, r²SCAN+rVV10 single point with density of states (7 atoms, 196 k-points, 2,025-point k-mesh for the density of states): 29 s on 16 vCPUs (AMD EPYC)."]}}